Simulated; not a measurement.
{"formula": "Zn6O(BO3)3(OH)", "space_group": "R3c", "property": "band gap", "method": {"name": "HSE06, without phonons or spin–orbit coupling, but for the values that name the coupling", "program": "dft", "known_error": "In our tests on crystals other than halides to which it gave 4 to 6 eV, HSE06 missed 14 measured band gaps by 0.4 eV on average, nearly always too narrow, and 28 edges of absorption by as much, either way."}, "notes": ["HSE06's band edges were sought on its k-mesh, at points where the ground state's bands lie at or near their edges, and where its own levels pointed to a narrower gap. So a place that symmetry doesn't fix is usually taken from those bands, and is only rough.", "Coordinates of k are in the reciprocal axes of the conventional cell."], "values": {"band_gap_eV": 4.76, "gap_type": "indirect", "valence_top_at": "near k = (0.21, 0.21, 0)", "conduction_bottom_at": "Γ", "least_direct_gap_eV": 4.85, "least_direct_gap_at": "Γ", "band_gap_with_spin_orbit_eV": 4.75}, "structure": {"cell": {"a": 8.151, "c": 26.158}, "sites": [["Zn", "18b", 0.0544, 0.4997, 0], ["Zn", "18b", 0.1722, 0.3967, 0.1095], ["H", "6a", 0, 0, 0.3817], ["B", "18b", 0.145, 0.3333, 0.2214], ["O", "6a", 0, 0, 0.341], ["O", "6a", 0, 0, 0.4353], ["O", "18b", -0.0009, 0.3525, 0.3882], ["O", "18b", 0.0186, 0.4038, 0.8427], ["O", "18b", 0.068, 0.3497, 0.2666]], "relaxed_in": "r²SCAN", "starting_structure": "a calculated one from the Materials Project"}, "ground_state": {"method": "r²SCAN", "program": "dft", "energy_above_hull_meV_per_atom": 12, "band_gap_eV": 3.36, "magnetic_order": "none"}, "notes_on_the_results": {"notes": ["The gap with spin–orbit coupling is HSE06's, less the 0.01 eV that the coupling takes from the gap in r²SCAN on this structure."]}, "run_times": {"this_property": ["HSE06 single point with band energies (42 atoms, 16 k-points, bands at 3 k-points): 93 s on 16 vCPUs (Intel Xeon).", "r²SCAN+SOC single point with band energies (42 atoms, 25 k-points, with a search for the band edges over many further k-points): 63 s on 16 vCPUs (AMD EPYC).", "Together these used 42 vCPU-minutes.", "Of these, the runs added for a study of the band edges with spin–orbit coupling (methods run: r²SCAN+SOC) used 17 vCPU-minutes.", "A calculation may also rest on runs that weren't added for it."]}}